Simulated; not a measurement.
{"formula": "Ag(AsF6)F", "space_group": "Imma", "property": "electric field gradients and quadrupole couplings", "method": {"name": "r²SCAN", "program": "dft", "known_error": "In our tests on 74 crystals, none a known magnet or with a U, 83 quadrupole couplings lay typically 10% from the measured ones, but small ones can be far off, and in four salts with nearly degenerate d orbitals Fe's Mössbauer splittings were mostly 1.6 to 3 times too large."}, "notes": ["The gradients are for atoms at rest. Vzz is the tensor's principal value of largest size. A coupling is the size of eQVzz/h, for the isotope's tabulated quadrupole moment Q (Stone, IAEA, INDC(NDS)-0833, 2021). A site's number counts its element's sites in the structure's order.", "The gradients are those of the magnetic state, whose order, uneven filling of the orbitals or slight distortion can give a site a gradient or an asymmetry that the structure's symmetry forbids. Where it makes a site's atoms differ, the largest is given. An NQR line leaves out the hyperfine field of that order, which would split it.", "The remaining notes are on the crystal's structure and ground state.", "r²SCAN can choose the wrong magnetic order, or give one to a crystal that really has none."], "caution": "The crystal's structure or ground state is in some doubt; see the notes after the results.", "structure": {"cell": {"a": 7.554, "b": 11.202, "c": 6.528}, "sites": [["Ag", "4c", 0.25, 0.25, 0.25], ["As", "4a", 0, 0, 0], ["F", "4e", 0, 0.25, 0.3576], ["F", "8h", 0, 0.0011, 0.262], ["F", "16j", 0.1646, 0.1112, 0.9983]], "relaxed_in": "r²SCAN", "starting_structure": "a guess, made by putting other elements into another crystal's structure, and relaxing or resizing it with learned potentials"}, "values": {"sites": {"Ag": {"Vzz_1e21_V_per_m2": 17.9, "asymmetry": 0.1}, "As": {"Vzz_1e21_V_per_m2": -7.08, "asymmetry": 0.1, "Vzz_axis": "along c (towards a neighbouring F)", "isotope": "75As", "quadrupole_coupling_size_MHz": 53.2, "highest_NQR_line_MHz": 26.6}, "F1": {"Vzz_1e21_V_per_m2": 21.7, "asymmetry": 0.31}, "F2": {"Vzz_1e21_V_per_m2": 21.1, "asymmetry": 0.01}, "F3": {"Vzz_1e21_V_per_m2": 19.3, "asymmetry": 0.17}}}, "ground_state": {"method": "r²SCAN", "program": "dft", "energy_above_hull_meV_per_atom": 0, "magnetic_order": "antiferromagnetic"}, "notes_on_the_results": {"notes": ["Among the atoms of As, Vzz lies along 2 different directions.", "By Löwdin's projections, As's p orbital along the axis of Vzz holds 0.56 electrons, and the two across it 0.56 each on average. These counts move charge from anions to cations, so they compare only between sites with like neighbours, and to about 0.03 electron. In our tests an imbalance of under 0.2 electron followed the gradient poorly.", "The remaining notes are on the crystal's structure and ground state.", "Without a U, the gap in r²SCAN of a compound with moments on an open d shell can be several times too narrow."]}, "run_times": {"this_property": ["r²SCAN single point with electric field gradients (18 atoms, 144 k-points, spin-polarised): 28 s on 16 vCPUs (AMD EPYC).", "r²SCAN single point (18 atoms, 144 k-points, spin-polarised): 48 s on 16 vCPUs (AMD EPYC).", "Together these used 20 vCPU-minutes."]}}